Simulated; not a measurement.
{"formula": "In3AsSe3", "space_group": "Cm", "property": "point defect", "of": {"defect": "interstitial H"}, "method": {"name": "r²SCAN+rVV10 supercell at one k-point, searched from several starting structures in PBEsol, corrected for its size, and set against HSE06's band edges", "program": "VASP 6.6.1, with our DFT code for the band edges and the permittivity, and pydefect 0.10.1 for the correction", "known_error": "This sort of defect wasn't checked systematically, but donors' levels deeper than 0.1 eV were 0.4 eV from measured ones on average, and anion vacancies' 0.6 eV; formation energies were 0.5 eV off for Schottky and Frenkel pairs, nearly all in halides, and a like calculation of neutral oxygen vacancies was 0.8 eV off."}, "notes": ["Only its likeliest places were calculated, so a lower one may have been missed. Only the nearest neighbours are listed, so longer bonds may be left out."], "caution": "Some of these results are doubtful; see the notes after them.", "structure": {"cell": {"a": 13.842, "b": 4.151, "c": 7.222, "beta": 100.05}, "sites": [["In", "2a", 0, 0, 0], ["In", "2a", 0.2285, 0, 0.7639], ["In", "2a", 0.488, 0, 0.4961], ["As", "2a", 0.4215, 0, 0.8107], ["Se", "2a", 0.1847, 0, 0.0887], ["Se", "2a", 0.6791, 0, 0.5337], ["Se", "2a", 0.9121, 0, 0.2988]], "relaxed_in": "r²SCAN+rVV10", "starting_structure": "a calculated one from the Materials Project"}, "values": {"stable_charges": null, "transition_levels": null, "formation_energy_with_fermi_level_at_valence_band_top_eV": null, "formation_energy_with_fermi_level_in_mid_gap_eV": null}, "ground_state": {"method": "r²SCAN+rVV10", "program": "our DFT code", "energy_above_hull_meV_per_atom": 18, "magnetic_order": "none"}, "notes_on_the_results": {"notes": ["Charges from +3 to −1 were calculated, in a supercell of 56 atoms whose images lie 11.0 Å apart. There, at one mean-value k-point, away from Γ, VASP relaxed 18 defect structures with PBEsol, and then, with r²SCAN+rVV10, the best at each charge that the defect held. A relaxation stops, often at its first step in the second functional, once it is predicted to gain under 4 meV more in the first or 8 meV in the second, and that gain is counted. One that runs out of steps may have up to 50 meV left. The size correction (after Kumagai and Oba) uses a static permittivity of 10.1 to 16.7 by axis, from our DFT code's perturbation theory with r²SCAN. That functional gives this crystal a direct gap of only 0.50 eV, so the permittivity is a rough one, from a coarse k-mesh that avoids the points of high symmetry.", "The band edges are HSE06's, by our DFT code, 0.9 eV apart. Aligned by the mean electrostatic potential, HSE06's valence-band top lies 0.29 eV below r²SCAN+rVV10's, and its conduction-band bottom 0.19 eV above r²SCAN+rVV10's, whose gap is 0.43 eV with the supercell's settings. Unless it is said below, a deep level stays put while those edges move, so its depth changes by that edge's shift.", "The defect's levels aren't settled, since at a charge of +3 the whole cell rearranged. Started from the same rearrangement, the perfect supercell gains nothing that matters in PBEsol, so the rearrangement is the defect's own, and reaches too far for this cell.", "The study goes on without counting those runs of the defect, so none of the numbers below is settled. That leaves no calculated state at a charge of +3, though one there may be stable. It may lie far lower, so any formation energy below may be far too high, and any charge beyond those that were calculated is a guess. As the Fermi level rises through the gap, the defect's charge goes from +1 to 0. (+1/0) is shallow: no deeper state of its electron was found, and a hydrogen-like model with a calculated band mass of 0.12 free-electron masses binds it by roughly 0.011 eV.", "At a charge of +1, it has 1 Se at 1.59 Å.", "Formation energy, not settled: 0.52 eV with the Fermi level in mid-gap (0.06 eV at the valence-band top and 0.96 eV at the conduction-band bottom), under the conditions of growth that favour the defect most, with a chemical potential, counted from the element at 0 K, of −0.71 eV for H, in equilibrium with H₂ gas at 1000 K and 1 bar. From H₂ gas at 1000 K and 1 bar, whatever else that would form, H⁺ costs 0.06 eV with the Fermi level at the valence-band top.", "At a charge of +3 at least one starting structure didn't settle, or rearranged the whole cell, and is left out.", "These further numbers aren't settled. A state at a charge of +3 isn't counted, since the whole cell rearranged. If it is counted, then by r²SCAN+rVV10's own states, at +3, +1, 0 and −1, (+3/+1) lies 0.08 eV above the valence-band top.", "The remaining notes are on the crystal's structure and ground state.", "In r²SCAN+rVV10, a gap as narrow as this crystal's is often half the real one, or less."]}, "run_times": {"this_property": ["Our DFT code, r²SCAN single point, 2 runs (7 atoms): 6 s (48 k-points) and 22 s (200 k-points) on 4 vCPUs (Intel Xeon).", "Our DFT code, r²SCAN single point with band energies, 3 runs (7 atoms): from 18 s (120 k-points, bands at 16 k-points) to 27 s (120 k-points, bands at 194 k-points) on 4 vCPUs, summing to 69 s.", "Our DFT code, HSE06 single point with band energies (7 atoms, 80 k-points, bands at 1 k-point): 2.5 min on 16 vCPUs (AMD EPYC).", "Our DFT code, r²SCAN DFPT permittivity and Born charges with their ground state (7 atoms, 48 k-points): 6.0 min on 4 vCPUs (Intel Xeon Platinum 8488C).", "Our DFT code, r²SCAN DFPT Γ-point phonons with their ground state (7 atoms, 48 k-points): 37 min on 4 vCPUs (Intel Xeon).", "pydefect, finite-size charge corrections, 22 runs: 2 to 3 s each on 4 vCPUs (AMD EPYC), summing to 45 s.", "Its runs, timed or not, include those on the perfect crystal, and any on an element, but not those behind its hull of competing phases."]}}